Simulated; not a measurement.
{"formula": "Hf2TiPd4Sb4", "space_group": "I-42m", "property": "Raman spectrum", "method": {"name": "harmonic modes at Γ, from force constants, Born charges and Raman tensors by perturbation theory in r²SCAN, with Placzek's formula for a powder's areas at 532 nm and 300 K, off resonance", "program": "The DFT code, with our own scripts for the modes, their symmetries and their areas", "known_error": "In our tests on 40 insulators, half of 110 measured Raman lines were met within 1.4%, and nine in ten within 7%; the line of largest area was the one that is measured strongest in 8 of 10 crystals (whose spectra we took from memory), and no efficiency was set against a measured one."}, "notes": ["Strongest means of largest area. Widths aren't calculated, and a narrow line may stand taller.", "Only a few kinds of bond are examined in naming a mode's motion, so it may also stretch others.", "Stability away from Γ wasn't calculated.", "The values leave out spin–orbit coupling."], "caution": "Some of these results are doubtful; see the notes after them.", "values": {"lines_allowed_by_symmetry": 19, "strongest_line_cm-1": 231, "strongest_line_percent_of_area": 13, "strongest_line_efficiency_1e-9_per_cm_per_sr": 1300, "total_efficiency_1e-9_per_cm_per_sr": 10000, "lines": [{"frequency_cm-1": 93, "symmetry": "E", "area_percent_of_strongest": 61, "kinetic_energy_and_motion": "Sb 42%, Hf 30%, Pd 28%"}, {"frequency_cm-1": 95, "symmetry": "A1", "area_percent_of_strongest": 25, "kinetic_energy_and_motion": "Sb 68%, Pd 32%"}, {"frequency_cm-1": 102, "symmetry": "E", "area_percent_of_strongest": 34, "kinetic_energy_and_motion": "Pd 48%, Sb 45%"}, {"frequency_cm-1": 111, "symmetry": "B2", "area_percent_of_strongest": 25, "kinetic_energy_and_motion": "Sb 58%, Hf 34%"}, {"frequency_cm-1": 113, "symmetry": "E", "area_percent_of_strongest": 2, "kinetic_energy_and_motion": "Sb 48%, Hf 33%, Pd 19%"}, {"frequency_cm-1": 118, "symmetry": "B1", "area_percent_of_strongest": 3, "kinetic_energy_and_motion": "Hf 75%, Pd 25%"}, {"frequency_cm-1": 128, "symmetry": "E", "area_percent_of_strongest": 87, "kinetic_energy_and_motion": "Hf 54%, Sb 27%, Pd 18%"}, {"frequency_cm-1": 140, "symmetry": "E", "area_percent_of_strongest": 2, "kinetic_energy_and_motion": "Sb 62%; stretches Pd–Sb"}, {"frequency_cm-1": 148, "symmetry": "B2", "area_percent_of_strongest": 4, "kinetic_energy_and_motion": "Pd 86%"}, {"frequency_cm-1": 164, "symmetry": "A1", "area_percent_of_strongest": "<1", "kinetic_energy_and_motion": "Pd 96%; stretches Pd–Sb"}, {"frequency_cm-1": 171, "symmetry": "B1", "area_percent_of_strongest": 75, "kinetic_energy_and_motion": "Pd 75%, Hf 25%"}, {"frequency_cm-1": 179, "symmetry": "B2", "area_percent_of_strongest": 16, "kinetic_energy_and_motion": "Sb 73%, Hf 20%"}, {"frequency_cm-1": 182, "symmetry": "A1", "area_percent_of_strongest": 79, "kinetic_energy_and_motion": "Pd 72%, Sb 28%; stretches Pd–Sb"}, {"frequency_cm-1": 183, "symmetry": "E", "area_percent_of_strongest": 20, "kinetic_energy_and_motion": "Sb 59%, Pd 32%; stretches Pd–Sb"}, {"frequency_cm-1": 187, "symmetry": "B2", "area_percent_of_strongest": 62, "kinetic_energy_and_motion": "Pd 63%, Sb 27%; stretches Pd–Sb"}, {"frequency_cm-1": 193, "symmetry": "E", "area_percent_of_strongest": 59, "kinetic_energy_and_motion": "Pd 58%, Sb 25%, Hf 16%; stretches Pd–Sb"}, {"frequency_cm-1": 203, "symmetry": "E", "area_percent_of_strongest": 48, "kinetic_energy_and_motion": "Sb 46%, Pd 36%, Hf 17%; stretches Pd–Sb"}, {"frequency_cm-1": 231, "symmetry": "E", "area_percent_of_strongest": 100, "kinetic_energy_and_motion": "Ti 76%"}, {"frequency_cm-1": 232, "symmetry": "B2", "area_percent_of_strongest": 75, "kinetic_energy_and_motion": "Ti 83%"}], "optical_modes_by_where_symmetry_allows_them": {"Raman": "3A1 + 2B1", "Raman and infrared": "5B2 + 9E", "neither Raman nor infrared": "2A2"}, "mean_electronic_permittivity": 18.06}, "structure": {"cell": {"a": 6.278, "c": 12.354}, "sites": [["Hf", "4d", 0, 0.5, 0.25], ["Ti", "2a", 0, 0, 0], ["Pd", "8i", 0.2343, 0.2343, 0.1268], ["Sb", "4c", 0, 0.5, 0], ["Sb", "4e", 0, 0, 0.2635]], "relaxed_in": "r²SCAN", "starting_structure": "a calculated one from the Open Quantum Materials Database"}, "ground_state": {"method": "r²SCAN", "program": "dft", "energy_above_hull_meV_per_atom": 4, "magnetic_order": "none"}, "notes_on_the_results": {"notes": ["The line at 128 cm⁻¹ is 87% as strong as the strongest, so a small error could make them change places.", "A spectrum might not resolve the strongest and the line at 231.8 cm⁻¹. As one line, they would have an efficiency of 2278 × 10⁻⁹ per cm and steradian, but only vibrations that symmetry makes equal count as one line here.", "For the three strongest lines, the sites with at least 15% of the kinetic energy are: Ti (76%) in the E line at 231 cm⁻¹; Hf (54%), Sb1 (25%) and Pd (18%) in the E line at 128 cm⁻¹; Pd (72%) and Sb2 (28%) in the A1 line at 182 cm⁻¹. An element's sites are numbered in the structure's order.", "With a least direct gap of only 0.86 eV in r²SCAN, the Raman strengths are rough, and in our test a gap of 1.2 eV gave ZnO the wrong strongest line. They grow fast as a gap narrows, so any error in the gap shows in them, and a laser of 2.33 eV that is near the real gap, or above it, gives other strengths, by resonance.", "Polar modes are given at their transverse frequencies, with only the Raman area that is scattered within about 15 cm⁻¹ of those. Their longitudinal and oblique waves scatter at other frequencies, up to 239 cm⁻¹, and are left out of the lines, the total and the shares.", "The remaining notes are on the crystal's structure and ground state.", "Without spin–orbit coupling, a narrow gap in r²SCAN of a compound of Sb, Te, Hg or Tl can be too wide as well as too narrow."]}, "run_times": {"this_property": ["r²SCAN DFPT Γ-point phonons, permittivity and Born charges with their ground state (11 atoms, 5×5×5 k-mesh, further k-points of its own for the field's response): 1.8 min on 16 vCPUs (Intel Xeon).", "r²SCAN DFPT Raman tensors and χ⁽²⁾ with their ground state (11 atoms, 4×4×4 k-mesh, 6×6×6 k-mesh for the density and further k-points of its own for the field's response): 8.3 min on 16 vCPUs (Intel Xeon).", "Together these used 2.7 vCPU-hours."]}}